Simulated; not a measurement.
{"reaction": "P(NEtMe)3 → PH(NEtMe)2 + MeN=CHMe", "what": "β-Hydride elimination from NEtMe in tris(ethylmethylamino)phosphine, in the gas", "ligands": {"NEtMe": "ethylmethylamido"}, "about": "Each species is calculated as one uncharged molecule in vacuum, in its lowest form found, whatever its form in a real solid, liquid or vapour. Molecules are chosen to fill series, and some have never been made.", "series": ["β-Hydride elimination from NEtMe in M(NEtMe)3, in the gas", "β-Hydride elimination from X in PX3, in the gas"], "method": {"program": "The DFT code, in Gaussian basis sets, with all electrons and scalar relativity (X2C).", "structures": "Shapes, conformers and spins were searched with the learned potential OrbMol-v2. The lowest few of each spin were then relaxed in PBE0-D3(BJ), which also gave the harmonic vibrations. That used x2c-TZVPPall on C and H, and the energies' basis on other atoms.", "energies": "Single points on those structures, each with a search for lower electronic states, in x2c-TZVPPall (quadruple zeta from K on) with added diffuse functions, and with no counterpoise correction. Open shells are unrestricted, and so is a singlet where that lowers it. Each species has the spin that is lowest in ωB97M-V, which is the main method. ωB97M(2) is a double hybrid.", "CCSD(T)": "On restricted Hartree–Fock orbitals, in x2c-TZVPPall, plus MP2's change on going to x2c-QZVPPall with added diffuse functions. Hf to Hg instead have cc-pwCVTZ-PP and cc-pwCVQZ-PP, with core potentials. The valence is correlated, with any shells just under it, and the rest is frozen. It isn't extrapolated to a complete basis.", "thermal_terms": "An ideal gas at 1 bar, of rigid rotors with PBE0-D3(BJ)'s unscaled harmonic vibrations. The entropy of modes under about 100 cm⁻¹ is damped by Grimme's formula. Only one conformer counts, so entropies and free energies of floppy molecules are rough. All the methods share these terms, and the spin–orbit shift.", "charges_and_bond_orders": "Intrinsic charges and spin populations come from the DFT code's own form of intrinsic atomic orbitals, and bond orders are Wiberg–Mayer indices in similar orbitals.", "spin_orbit_coupling": "Only degenerate radicals' first-order lowering is counted, from their PBE0 orbitals, or for a free atom from the DFT code's built-in PBE atom."}, "check_against_measurements": "This kind of step is unchecked, as the check had no such case. On 16 measured enthalpies of reductive elimination (of H2, CH4, SiH4 or a halogen, mostly from groups 13 and 14), ωB97M-V is off by a mean of 11 kJ/mol (3.7%), and passes the marks that were set beforehand.", "check_of_the_search": "Of 139 random reactions that were searched again, with 2.5 times the effort and other random starts, 0 of 263 species and 2 of 32 saddles came out over 4 kJ/mol lower. The largest fall in a barrier was 41 kJ/mol (13%). The reaction enthalpies moved by a mean of 0.1 kJ/mol (0.04%). That leaves out 1 whose repeat hadn't ended.", "products_less_reactants": {"enthalpy_at_298_K_kJ_per_mol": {"ωB97M-V": 95.2, "PBE0-D3(BJ)": 98.3, "r²SCAN-D4": 90.7, "ωB97M(2)": 94.8, "CCSD(T)": 91.6}, "agreement": "The 5 values agree on its sign. They span 8 kJ/mol, or 8% of ωB97M-V's.", "its_parts_kJ_per_mol": {"ωB97M-V electronic energy": 110.2, "spin–orbit shift": 0.0, "PBE0-D3(BJ) zero-point energy": -16.3, "heating to 298 K": 1.3}, "PBE0-D3(BJ)_entropy_at_298_K_J_per_mol_K": 190, "ωB97M-V_Gibbs_energy_at_1_bar_kJ_per_mol": {"298 K": 39, "500 K": -2, "700 K": -42}, "D3(BJ)_dispersion's_part_of_PBE0's_value_kJ_per_mol": 24.9}, "barrier": {"path": "One step, in the reactant's spin, in which a hydrogen moves from the ligand's β carbon to the centre, through a four-membered ring. No other mechanism was searched, and one may be faster.", "search": "It's the lowest found in 48 tries with the learned potential OrbMol-v2, refined in PBE0-D3(BJ). It was followed downhill to both sides in PBE0-D3(BJ) too.", "check_against_measurements": "This reaction counts as unchecked, as the check had too few cases like it. A check on 9 measured activation energies (of β-hydride elimination from alkyls of B, Al and Ga, and of the decay of SiH4, Si2H6 and GeH4) missed its marks, as only 5 gave a saddle in PBE0. With ωB97M-V added for such saddles, 9 of the same cases give one, and ωB97M-V is off by a mean of 10 kJ/mol (6.3%), and most on Si2H6, whose saddle lies under its products. Its changes between like molecules are 83% off, and too few are clear for a verdict.", "from_the_separate_reactants_to_the_saddle_without_tunnelling": {"enthalpy_at_298_K_kJ_per_mol": {"ωB97M-V": 275.8, "PBE0-D3(BJ)": 253.1, "r²SCAN-D4": 241.8, "ωB97M(2)": 274.3, "CCSD(T)": 268.9}, "agreement": "The 5 values agree on its sign. They span 34 kJ/mol, or 12% of ωB97M-V's.", "its_parts_kJ_per_mol": {"ωB97M-V electronic energy": 290.8, "spin–orbit shift": 0.0, "PBE0-D3(BJ) zero-point energy": -15.2, "heating to 298 K": 0.2}, "PBE0-D3(BJ)_entropy_at_298_K_J_per_mol_K": 1, "ωB97M-V_Gibbs_energy_at_1_bar_kJ_per_mol": {"298 K": 275, "500 K": 275, "700 K": 274}, "D3(BJ)_dispersion's_part_of_PBE0's_value_kJ_per_mol": -1.5}, "saddle_in_PBE0-D3(BJ)": {"imaginary_wavenumber_cm⁻¹": 816, "breaking": [{"bond": "C–H", "length_Å": 2.048, "order": 0.1}, {"bond": "P–N", "length_Å": 1.625, "order": 0.96}], "forming": [{"bond": "P–H", "length_Å": 1.441, "order": 0.73}], "moving_hydrogen's_intrinsic_charge_e": 0.01, "centre's_intrinsic_charge_e": 1.34, "atoms_Å": "P 0.000 0.000 0.000; C -0.514 -2.061 -2.662; C -1.566 -1.356 -1.822; N -1.136 -0.087 -1.255; C -1.139 1.011 -2.204; H -0.156 -1.430 -3.478; H 0.344 -2.338 -2.046; H -0.923 -2.973 -3.102; H -1.886 -2.014 -1.016; H -2.453 -1.151 -2.432; H -2.164 1.251 -2.501; H -0.567 0.779 -3.109; H -0.697 1.898 -1.752; C 1.112 -2.074 2.763; C 0.730 -2.254 1.305; N -0.342 -1.393 0.840; C -1.621 -1.535 1.497; H 1.422 -1.044 2.941; H 1.941 -2.739 3.014; H 0.284 -2.316 3.432; H 0.434 -3.294 1.117; H 1.602 -2.062 0.675; H -1.958 -2.576 1.448; H -1.587 -1.235 2.550; H -2.365 -0.915 0.997; C 1.631 2.770 1.623; C 0.884 1.470 1.646; N -0.246 1.415 0.759; C -1.458 2.183 0.904; H 1.038 3.655 1.911; H 2.480 2.727 2.311; H 2.037 2.979 0.626; H 1.422 0.115 0.206; H 0.638 1.103 2.647; H -1.910 2.023 1.889; H -1.247 3.250 0.798; H -2.188 1.897 0.143"}}, "rates": {"method": "Transition-state theory for this one path, with no tunnelling or recrossing. It's capped where the step or its reverse would outrun the collisions of hard spheres 5 Å across. It's the forward rate alone, in the high-pressure limit, so a small molecule at a reactor's pressure can be far slower, and a surface far faster. The rates aren't checked against measurements, and an error of 10 kJ/mol changes one 8-fold at 300 °C. The methods share their entropies, whose error can be tenfold too, and isn't in the spread.", "200 °C": {"log10_of_the_rate_per_s": {"ωB97M-V": -17.3, "PBE0-D3(BJ)": -14.8, "r²SCAN-D4": -13.6, "ωB97M(2)": -17.2, "CCSD(T)": -16.6}, "spread_across_methods_in_powers_of_ten": 3.8, "in_ωB97M-V": {"set_by": "the saddle", "ΔH_kJ_per_mol": 276, "log10_of_the_prefactor_of_exp(−ΔH/RT)_per_s": 13.1}}, "300 °C": {"log10_of_the_rate_per_s": {"ωB97M-V": -11.9, "PBE0-D3(BJ)": -9.9, "r²SCAN-D4": -8.8, "ωB97M(2)": -11.8, "CCSD(T)": -11.3}, "spread_across_methods_in_powers_of_ten": 3.1, "in_ωB97M-V": {"set_by": "the saddle", "ΔH_kJ_per_mol": 276, "log10_of_the_prefactor_of_exp(−ΔH/RT)_per_s": 13.2}}, "400 °C": {"log10_of_the_rate_per_s": {"ωB97M-V": -8.1, "PBE0-D3(BJ)": -6.4, "r²SCAN-D4": -5.5, "ωB97M(2)": -8.0, "CCSD(T)": -7.6}, "spread_across_methods_in_powers_of_ten": 2.6, "in_ωB97M-V": {"set_by": "the saddle", "ΔH_kJ_per_mol": 276, "log10_of_the_prefactor_of_exp(−ΔH/RT)_per_s": 13.3}}}, "species": [{"species": "P(NEtMe)3", "name": "tris(ethylmethylamino)phosphine", "formula": "C9H24N3P", "spin": "singlet", "starts_relaxed": {"by the learned potential": 48, "by DFT, until clearly higher": 2}, "in_PBE0-D3(BJ)": {"bonds_to_the_centre": [{"ligand": "NEtMe", "count": 1, "distances_Å": {"P–N": 1.736}, "bond_order": 0.83, "relaxed_force_constant_N_per_m": 332, "ligand's_intrinsic_charge_e": -0.31}, {"ligand": "NEtMe", "count": 2, "distances_Å": {"P–N": 1.695}, "bond_order": 0.91, "relaxed_force_constant_N_per_m": 375, "ligand's_intrinsic_charge_e": -0.3}], "angles_degrees": {"N–P–N": [98, 110]}, "centre's_charge_e": {"intrinsic": 0.91, "Bader": 2.1}, "dipole_moment_D": 1.12, "highest_filled_level_eV": -5.63, "orbital_gap_eV": 5.41, "zero_point_energy_kJ_per_mol": 879.4, "entropy_at_298_K_J_per_mol_K": 563, "strongest_harmonic_infrared_bands_[cm⁻¹,km/mol]": [[916, 141], [1022, 283], [2971, 176], [3005, 157], [3124, 149]], "atoms_Å": "P 0.000 0.000 0.000; C -2.407 1.569 -2.797; C -1.078 1.175 -2.179; N -1.197 0.055 -1.256; C -1.367 -1.202 -1.959; H -2.839 0.763 -3.393; H -3.126 1.839 -2.022; H -2.275 2.429 -3.457; H -0.673 2.025 -1.630; H -0.355 0.940 -2.976; H -0.531 -1.417 -2.642; H -2.285 -1.179 -2.550; H -1.445 -2.023 -1.250; C 0.314 -1.455 3.207; C 0.163 -1.985 1.788; N -0.720 -1.210 0.943; C -2.120 -1.277 1.283; H 0.727 -0.444 3.197; H 0.986 -2.092 3.785; H -0.644 -1.423 3.730; H -0.204 -3.019 1.819; H 1.144 -2.009 1.305; H -2.441 -2.324 1.343; H -2.357 -0.800 2.241; H -2.707 -0.788 0.506; C 1.078 3.586 0.850; C 0.808 2.176 1.346; N -0.296 1.527 0.674; C -1.606 2.025 1.014; H 0.220 4.243 1.004; H 1.925 4.022 1.385; H 1.314 3.578 -0.216; H 1.698 1.560 1.187; H 0.628 2.196 2.431; H -1.817 1.915 2.087; H -1.707 3.085 0.761; H -2.362 1.479 0.453"}}, {"species": "PH(NEtMe)2", "name": "bis(ethylmethylamino)phosphine", "formula": "C6H17N2P", "spin": "singlet", "starts_relaxed": {"by the learned potential": 32, "by DFT, until clearly higher": 3}, "in_PBE0-D3(BJ)": {"bonds_to_the_centre": [{"ligand": "H", "count": 1, "distances_Å": {"P–H": 1.419}, "bond_order": 0.92, "relaxed_force_constant_N_per_m": 323, "ligand's_intrinsic_charge_e": -0.06}, {"ligand": "NEtMe", "count": 2, "distances_Å": {"P–N": 1.7}, "bond_order": 0.92, "relaxed_force_constant_N_per_m": 369, "ligand's_intrinsic_charge_e": -0.3}], "angles_degrees": {"H–P–N": [95], "N–P–N": [113]}, "centre's_charge_e": {"intrinsic": 0.64, "Bader": 1.95}, "dipole_moment_D": 1.87, "highest_filled_level_eV": -6.07, "orbital_gap_eV": 5.81, "zero_point_energy_kJ_per_mol": 610.3, "entropy_at_298_K_J_per_mol_K": 458, "strongest_harmonic_infrared_bands_[cm⁻¹,km/mol]": [[914, 101], [1023, 149], [1261, 98], [2376, 88], [2999, 82]], "atoms_Å": "P 0.000 0.000 0.000; H -1.057 0.663 -0.676; C 2.148 2.545 2.027; C 2.055 1.333 1.116; N 0.950 1.399 0.178; C 1.113 2.370 -0.878; H 2.971 2.424 2.734; H 1.223 2.669 2.591; H 2.331 3.464 1.468; H 3.008 1.205 0.579; H 1.916 0.436 1.724; H 1.961 2.134 -1.537; H 0.210 2.408 -1.488; H 1.278 3.370 -0.470; C 2.798 -1.808 -1.240; C 1.308 -2.084 -1.104; N 0.452 -0.939 -1.340; C 0.414 -0.470 -2.704; H 3.052 -1.456 -2.242; H 3.375 -2.717 -1.054; H 3.119 -1.049 -0.524; H 1.019 -2.881 -1.801; H 1.096 -2.451 -0.096; H 0.240 -1.312 -3.383; H 1.337 0.030 -3.024; H -0.407 0.237 -2.827"}}, {"species": "MeN=CHMe", "name": "N-methylethanimine", "formula": "C3H7N", "smiles": "CC=NC", "spin": "singlet"}], "run_times": ["search over shapes, conformers and spins, with the learned potential OrbMol-v2, 3 runs (11 to 37 atoms): 27 to 384 s each on 4 vCPUs (AMD EPYC).", "PBE0-D3(BJ) relaxations and vibrations, in the DFT code (37 atoms): 242 s on 16 vCPUs (AMD EPYC).", "single points in four functionals, with PBE0's charges and bond orders, in the DFT code, 2 runs (37 atoms): 163 to 219 s each on 16 vCPUs (AMD EPYC).", "PBE0-D3(BJ) relaxations and vibrations, in the DFT code (26 atoms): 228 s on 8 vCPUs (AMD EPYC).", "single points in four functionals, with PBE0's charges and bond orders, in the DFT code (26 atoms): 183 s on 8 vCPUs (AMD EPYC).", "PBE0-D3(BJ) relaxations and vibrations, in the DFT code (11 atoms): 15 s on 4 vCPUs (AMD EPYC).", "single points in four functionals, with PBE0's charges and bond orders, in the DFT code (11 atoms): 34 s on 4 vCPUs (AMD EPYC).", "CCSD(T) in a triple-zeta basis, and MP2 in a quadruple-zeta one, in the DFT code, 2 runs (37 atoms): 66 to 69 s each on one H200.", "CCSD(T) in a triple-zeta basis, and MP2 in a quadruple-zeta one, in the DFT code (26 atoms): 542 s on 32 vCPUs (AMD EPYC).", "CCSD(T) in a triple-zeta basis, and MP2 in a quadruple-zeta one, in the DFT code (11 atoms): 12 s on 8 vCPUs (AMD EPYC).", "search for the saddle point, with the learned potential OrbMol-v2 (37 atoms): 1,602 s on 4 vCPUs (AMD EPYC).", "PBE0-D3(BJ) saddle search and vibrations, in the DFT code (37 atoms): 414 s on 16 vCPUs (AMD EPYC)."]}